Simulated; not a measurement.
{"material": "amorphous SiO₂/largely crystalline HfO₂ with an oxide layer of 75% Po and 25% La", "family": "dipole layers between amorphous silica and largely crystalline hafnia", "design": {"dopant": "La", "codopant": "Po", "share": 75}, "added_cations_1e14_per_cm2": {"La": 1.81, "Po": 5.44}, "method": "Learned potentials made this structure. NEP89 quenched the two films, and PET-MAD relaxed them, and then, with every mass set to 25 u, melted the middle of the stack at 5000 K, held it at 3200 K for 4.5 ps, cooled it to 1400 K in 9 ps and then to 100 K, and relaxed it. r²SCAN at 500 eV (PAW, Γ point, dipole correction) then relaxed it for up to 12 steps, towards 0.12 eV/Å. Atoms tagged 0 stayed where the potentials put them, and those tagged 2 moved as one body. The undoped stacks' and crystalline oxides' values were calculated beforehand in the DFT code, with the same PAW files. A threshold shift is the vacuum step of a blank, which is the same stack with a layer of HfO₂, less this stack's.", "check_against_measurements": "This method missed its check: for six elements, differences between mean shifts were 0.32 V off, where 0.25 was allowed and predicting no change gives 0.44. That supports a large change's direction, and not its size. The other quantities are unchecked. No measured shift was compared for Po.", "limits": "There is no silicon channel, gate metal or fixed charge, and the layer was put at the interface by hand. The potentials have no explicit long-range electrostatics. PET-MAD's energies favour large dipoles more than r²SCAN's do, so it probably exaggerates differences between layers. The slab's free faces can set its gap. The melt's height is fixed by an assumed volume for each oxide, which the added thickness mostly repeats.", "note": "This is one small glass. Its step scatters from glass to glass by 0.6 to 1.2 V, depending on the layer, so only the mean of many is a prediction. A state's shares are as the DFT code divides it among the atoms, and another division would give other shares.", "zero_of_the_shifts": "The blank only adds HfO₂ to HfO₂, which should shift nothing, yet its vacuum step lies 0.26 ± 0.05 V from that of the stack with no layer, for an unknown cause. So the zero of these shifts is unsure by about that much, and those from the blank were mostly more negative than the measured ones.", "threshold_shift_of_all_cells_V": {"mean": -0.697, "standard_error": 0.066, "cells": 127, "mean_from_the_stack_with_no_layer": -0.438}, "r2SCAN": {"vacuum_step_hafnia_less_silica_eV": -0.511, "slab_gap_eV": 2.931, "highest_filled_state_shares": {"O": 0.95, "Si": 0.0, "Hf": 0.04, "Po": 0.01, "La": 0.0}, "lowest_empty_state_shares": {"O": 0.48, "Si": 0.04, "Hf": 0.0, "Po": 0.46, "La": 0.02}, "threshold_shift_V": -1.133, "largest_force_left_eV_per_angstrom": 0.351, "dopants": {"La": {"effective_coordination_number": 4.94, "oxygen_bond_angstrom": 2.407, "share_of_its_oxygens_on_Si": 0.3, "share_of_its_oxygens_on_Hf": 0.6}, "Po": {"effective_coordination_number": 4.06, "oxygen_bond_angstrom": 2.121, "share_of_its_oxygens_on_Si": 0.24, "share_of_its_oxygens_on_Hf": 0.68}}, "Si_O_Si_bridges": 43, "oxygens_on_one_Si": 10, "O_O_bonds": 0}, "structure_from_the_learned_potentials": {"cell_angstrom": [10.5, 10.5, 29.0], "elements": "O Si Si O O Si Si O O Si O O Si O O O O O Si O O O O O O O O O Si O O Si O O O Si Si O O O Si O O O Si O O Si O O Si Si Si O Si O O O O Si O O Si Si Si O Si Si O O O O O O Hf O Hf Hf O O O O Hf Hf O Hf O O O O O O Hf Hf O O Hf Hf O O Hf O O Hf Hf O O O O Hf Hf O O Hf O O Hf O O O O O Hf O O Hf O Hf O Hf O O O O Hf O O O Hf O O O O Hf O Po O O Po La La O O Po O O O O Po Po O O O O O O Po", "tags": "01110100000101101000111101010101000000001111011110100011100101011101100111221122212122111222121122112212222111121121112212121211122222121122112111111111111111111111111", "positions_angstrom": [[0.079, 10.281, 7.415], [10.446, 7.148, 14.252], [7.0, 5.712, 10.515], [0.842, 3.598, 9.558], [1.404, 2.57, 7.211], [6.815, 3.309, 8.855], [5.028, 10.358, 6.78], [2.867, 2.865, 5.101], [10.083, 4.404, 7.435], [9.795, 4.608, 5.824], [2.537, 8.238, 8.184], [9.918, 0.605, 9.872], [1.362, 2.436, 5.59], [1.891, 4.787, 12.08], [4.397, 0.396, 10.671], [9.0, 10.304, 5.256], [7.702, 7.115, 10.123], [5.268, 10.115, 8.359], [1.043, 3.939, 8.011], [8.203, 4.44, 5.472], [8.602, 9.144, 8.812], [5.626, 6.132, 11.288], [0.995, 2.484, 12.259], [0.816, 8.981, 9.89], [4.459, 1.349, 6.476], [9.073, 9.038, 11.361], [0.972, 0.906, 5.2], [4.604, 8.215, 9.982], [0.024, 10.211, 5.778], [2.802, 2.926, 13.962], [4.045, 9.175, 6.246], [4.864, 1.958, 10.983], [6.815, 3.069, 7.255], [0.403, 8.743, 5.256], [2.076, 5.134, 7.616], [9.358, 0.05, 8.468], [3.682, 5.298, 7.838], [0.218, 3.483, 5.063], [10.279, 6.094, 5.374], [7.656, 1.917, 5.137], [4.307, 6.736, 10.549], [8.992, 6.439, 14.121], [10.413, 8.685, 14.744], [3.517, 2.813, 11.348], [0.621, 7.326, 5.997], [3.9, 5.634, 9.422], [5.865, 1.944, 12.215], [5.186, 9.714, 9.902], [6.668, 9.589, 10.583], [2.228, 7.192, 5.786], [10.393, 9.854, 10.856], [4.264, 2.882, 5.947], [7.805, 0.562, 6.001], [8.265, 0.832, 7.546], [0.014, 1.335, 12.825], [5.609, 2.53, 9.625], [6.672, 4.91, 9.144], [6.435, 10.212, 5.997], [4.238, 3.925, 7.205], [1.665, 6.335, 11.65], [4.31, 6.599, 7.085], [1.132, 6.533, 10.073], [3.308, 7.849, 6.795], [2.42, 3.282, 12.45], [1.147, 7.732, 8.904], [0.591, 10.462, 12.16], [7.058, 3.302, 5.684], [7.962, 8.685, 10.22], [6.254, 3.418, 18.147], [5.545, 3.432, 5.068], [0.199, 7.421, 7.581], [9.118, 1.873, 12.07], [5.946, 10.059, 14.622], [3.152, 6.982, 11.647], [4.274, 3.833, 22.411], [0.392, 3.836, 23.886], [5.645, 9.438, 19.658], [2.708, 10.246, 17.53], [5.689, 5.588, 21.928], [3.159, 5.583, 22.123], [2.833, 0.332, 23.934], [2.899, 8.76, 15.963], [6.937, 2.082, 23.512], [0.611, 5.484, 19.77], [8.411, 5.584, 22.124], [6.938, 9.082, 23.512], [4.006, 0.659, 15.771], [1.35, 3.321, 19.478], [8.114, 0.276, 15.776], [8.083, 7.332, 23.935], [5.642, 3.836, 23.884], [5.686, 2.086, 21.926], [5.879, 4.347, 16.313], [1.688, 9.081, 23.513], [9.644, 3.935, 20.236], [4.224, 3.486, 20.276], [1.688, 5.582, 23.514], [4.275, 7.333, 22.413], [7.22, 7.773, 15.943], [6.328, 2.401, 15.588], [1.688, 2.082, 23.512], [0.392, 0.336, 23.885], [10.105, 7.312, 20.086], [9.525, 3.833, 22.412], [9.524, 7.335, 22.412], [0.391, 7.338, 23.888], [0.437, 2.087, 21.928], [9.958, 5.586, 17.997], [3.376, 1.814, 17.919], [2.743, 2.509, 15.949], [8.092, 4.28, 18.893], [3.16, 9.082, 22.124], [7.066, 8.562, 18.681], [10.064, 10.252, 16.019], [8.083, 0.332, 23.934], [7.158, 3.586, 20.472], [2.812, 2.071, 19.817], [5.127, 6.11, 17.437], [2.833, 7.33, 23.936], [3.16, 2.085, 22.122], [7.271, 6.116, 19.309], [8.41, 9.084, 22.124], [8.071, 7.277, 17.647], [2.834, 3.832, 23.937], [4.548, 9.589, 18.017], [9.524, 0.334, 22.41], [4.35, 0.594, 20.33], [5.899, 2.267, 19.859], [2.335, 5.898, 18.972], [4.273, 0.334, 22.411], [5.641, 0.337, 23.884], [0.439, 5.588, 21.929], [8.41, 2.084, 22.122], [5.641, 7.336, 23.887], [0.019, 9.217, 19.25], [0.438, 9.086, 21.928], [1.685, 8.709, 18.29], [3.915, 4.118, 16.218], [6.938, 5.582, 23.513], [5.688, 9.086, 21.929], [4.649, 7.575, 20.206], [1.534, 0.552, 19.396], [8.084, 3.832, 23.936], [10.297, 1.886, 19.297], [7.776, 5.184, 16.916], [5.203, 5.762, 19.482], [4.737, 7.594, 14.428], [9.57, 0.319, 20.339], [6.167, 0.506, 16.566], [2.756, 6.469, 16.84], [7.396, 1.418, 13.688], [1.281, 3.716, 16.572], [10.046, 0.406, 17.917], [9.926, 4.455, 16.225], [6.736, 0.626, 19.209], [9.607, 8.532, 17.486], [7.942, 4.835, 11.476], [6.332, 5.24, 14.562], [9.581, 3.582, 10.81], [3.916, 9.46, 14.361], [0.736, 7.049, 12.768], [1.464, 0.704, 16.151], [10.041, 1.17, 14.329], [0.718, 6.178, 15.366], [9.276, 2.964, 17.784], [8.29, 2.846, 9.433], [6.879, 7.1, 14.104]]}, "structure_after_r2SCAN": {"cell_angstrom": [10.5, 10.5, 29.0], "elements": "O Si Si O O Si Si O O Si O O Si O O O O O Si O O O O O O O O O Si O O Si O O O Si Si O O O Si O O O Si O O Si O O Si Si Si O Si O O O O Si O O Si Si Si O Si Si O O O O O O Hf O Hf Hf O O O O Hf Hf O Hf O O O O O O Hf Hf O O Hf Hf O O Hf O O Hf Hf O O O O Hf Hf O O Hf O O Hf O O O O O Hf O O Hf O Hf O Hf O O O O Hf O O O Hf O O O O Hf O Po O O Po La La O O Po O O O O Po Po O O O O O O Po", "tags": "01110100000101101000111101010101000000001111011110100011100101011101100111221122212122111222121122112212222111121121112212121211122222121122112111111111111111111111111", "positions_angstrom": [[0.079, 10.281, 7.415], [10.648, 7.234, 14.194], [7.07, 5.716, 10.514], [0.844, 3.594, 9.551], [1.404, 2.57, 7.211], [6.87, 3.293, 8.852], [5.028, 10.358, 6.78], [2.867, 2.865, 5.101], [10.083, 4.404, 7.435], [9.795, 4.608, 5.824], [2.537, 8.238, 8.184], [9.94, 0.599, 9.862], [1.362, 2.436, 5.59], [1.931, 4.792, 12.006], [4.457, 0.392, 10.701], [9.0, 10.304, 5.256], [7.753, 7.118, 10.101], [5.268, 10.115, 8.359], [1.043, 3.939, 8.011], [8.203, 4.44, 5.472], [8.622, 9.139, 8.799], [5.688, 6.128, 11.27], [1.113, 2.483, 12.168], [0.828, 8.965, 9.884], [4.459, 1.349, 6.476], [9.099, 9.052, 11.356], [0.972, 0.906, 5.2], [4.647, 8.208, 9.965], [0.024, 10.211, 5.778], [3.008, 2.956, 13.804], [4.045, 9.175, 6.246], [4.931, 1.971, 10.938], [6.815, 3.069, 7.255], [0.403, 8.743, 5.256], [2.076, 5.134, 7.616], [9.358, 0.05, 8.468], [3.682, 5.298, 7.838], [0.218, 3.483, 5.063], [10.279, 6.094, 5.374], [7.656, 1.917, 5.137], [4.369, 6.726, 10.533], [9.177, 6.574, 14.221], [10.712, 8.779, 14.636], [3.58, 2.85, 11.189], [0.621, 7.326, 5.997], [3.942, 5.621, 9.413], [5.938, 2.053, 12.157], [5.217, 9.711, 9.9], [6.704, 9.583, 10.563], [2.228, 7.192, 5.786], [10.428, 9.854, 10.849], [4.264, 2.882, 5.947], [7.805, 0.562, 6.001], [8.265, 0.832, 7.546], [0.141, 1.361, 12.783], [5.665, 2.475, 9.556], [6.738, 4.888, 9.158], [6.435, 10.212, 5.997], [4.238, 3.925, 7.205], [1.721, 6.339, 11.584], [4.31, 6.599, 7.085], [1.175, 6.512, 10.018], [3.308, 7.849, 6.795], [2.523, 3.303, 12.33], [1.154, 7.729, 8.891], [0.663, 10.463, 12.127], [7.058, 3.302, 5.684], [7.996, 8.684, 10.21], [6.532, 3.736, 18.105], [5.545, 3.432, 5.068], [0.199, 7.421, 7.581], [9.227, 1.872, 12.052], [6.21, 9.985, 14.15], [3.206, 6.98, 11.616], [4.677, 3.961, 22.233], [0.795, 3.964, 23.708], [5.914, 9.46, 19.53], [3.047, 10.282, 17.327], [6.092, 5.716, 21.75], [3.563, 5.711, 21.945], [3.237, 0.46, 23.756], [3.193, 8.802, 15.823], [7.341, 2.21, 23.334], [1.037, 5.618, 19.601], [8.814, 5.712, 21.946], [7.342, 9.21, 23.334], [4.318, 0.685, 15.535], [1.758, 3.445, 19.279], [8.403, 0.219, 15.719], [8.486, 7.46, 23.757], [6.046, 3.964, 23.705], [6.09, 2.214, 21.748], [6.226, 4.395, 16.174], [2.092, 9.209, 23.335], [10.067, 4.104, 20.063], [4.626, 3.608, 20.078], [2.092, 5.71, 23.336], [4.678, 7.462, 22.235], [7.318, 7.961, 15.917], [6.691, 2.402, 15.668], [2.091, 2.21, 23.334], [0.796, 0.464, 23.707], [10.488, 7.42, 19.938], [9.929, 3.961, 22.234], [9.928, 7.463, 22.234], [0.795, 7.466, 23.71], [0.841, 2.215, 21.75], [10.351, 5.716, 17.852], [3.736, 1.844, 17.746], [3.075, 2.532, 15.777], [8.475, 4.467, 18.766], [3.564, 9.21, 21.946], [7.46, 8.786, 18.587], [10.381, 10.333, 15.916], [8.487, 0.46, 23.756], [7.627, 3.618, 20.309], [3.169, 2.161, 19.639], [5.432, 6.172, 17.239], [3.236, 7.458, 23.758], [3.563, 2.213, 21.944], [7.555, 6.256, 19.133], [8.813, 9.212, 21.945], [8.364, 7.422, 17.508], [3.238, 3.96, 23.759], [4.891, 9.617, 17.863], [9.927, 0.462, 22.232], [4.828, 0.713, 20.138], [6.276, 2.42, 19.677], [2.77, 5.992, 18.752], [4.677, 0.462, 22.233], [6.045, 0.466, 23.706], [0.843, 5.716, 21.751], [8.814, 2.212, 21.944], [6.045, 7.464, 23.709], [0.36, 9.347, 19.146], [0.842, 9.214, 21.75], [2.009, 8.846, 18.197], [4.269, 4.139, 16.003], [7.342, 5.71, 23.335], [6.092, 9.214, 21.751], [4.988, 7.692, 20.016], [1.878, 0.679, 19.346], [8.488, 3.96, 23.758], [10.658, 2.029, 19.154], [8.143, 5.312, 16.746], [5.462, 5.829, 19.268], [4.915, 7.57, 14.278], [9.874, 0.462, 20.168], [6.545, 0.407, 16.592], [3.134, 6.452, 16.524], [7.444, 1.377, 13.633], [1.612, 3.761, 16.37], [10.428, 0.544, 17.79], [10.266, 4.55, 16.106], [6.964, 0.869, 18.586], [9.921, 8.64, 17.368], [8.065, 4.889, 11.456], [6.598, 5.348, 14.447], [9.614, 3.567, 10.796], [4.185, 9.503, 14.176], [0.782, 7.085, 12.65], [1.79, 0.757, 15.997], [10.254, 1.274, 14.307], [1.015, 6.248, 15.21], [9.596, 3.104, 17.645], [8.334, 2.827, 9.438], [7.041, 7.248, 14.073]]}, "run_times": ["melt and quench of 2 cells with the learned potential PET-MAD, 64 runs (167 atoms): 2,121 to 5,614 s each on 4 vCPUs (AMD EPYC, Intel Xeon).", "r²SCAN relaxation, 128 runs (167 atoms): 525 to 2,650 s each on 16 vCPUs (AMD EPYC, Intel Xeon).", "HSE06 single point, 4 runs (167 atoms): 605 to 1,013 s each on 16 vCPUs (AMD EPYC)."]}